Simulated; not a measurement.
{"formula": "AgPtBr2F4", "space_group": "C2/m", "property": "magnetic ground state among collinear orders", "method": {"name": "r²SCAN", "program": "dft", "known_error": "On oxides and halides that come out as metals without a U in our tests, it told rightly whether a magnet has a net moment or is an antiferromagnet in 25 of 44, and gave moments to 32 of 38 that have no magnetic order. Its competing phases and elements may have used any of our builds. Put on one zero, their energies agreed within 0.13 meV per atom in nine of ten, but about one magnetic run in fifty ended in another state."}, "notes": ["The values leave out spin–orbit coupling."], "caution": "Some of these results are doubtful; see the notes after them.", "structure": {"cell": {"a": 9.854, "b": 6.213, "c": 5.298, "beta": 118.28}, "sites": [["Ag", "2a", 0, 0, 0], ["Pt", "2d", 0, 0.5, 0.5], ["Br", "4i", 0.2588, 0, 0.5248], ["F", "8j", 0.0806, 0.2749, 0.7919]], "relaxed_in": "r²SCAN", "starting_structure": "a calculated one, made by putting other elements into a structure from the Materials Project or the Crystallography Open Database and relaxing it with the learned potential PET-OMat"}, "values": {"magnetic_order": "none", "kind_of_order_is_decided_in_this_method": true, "net_moment_μB_per_formula_unit": 0.0}, "ground_state": {"method": "r²SCAN", "program": "dft", "energy_above_hull_meV_per_atom": 24}, "notes_on_the_results": {"notes": ["The crystal's relaxation began in space group P-1 with 8 atoms in the primitive cell, and ended within 0.03 Å of the higher symmetry of space group C2/m.", "No lower state came from starting with parallel or opposed spins.", "In our runs, under 1% of the halogen-rich crystals that began from a measured structure were metals without moments. So the real crystal may distort, split its valences or take moments, and have a gap, though HSE06 seldom opened one in such a metal's own structure."]}}